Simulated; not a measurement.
{"formula": "Y5Pd2Al", "space_group": "I4/mcm", "property": "a calculation that gave no result", "of": {"calculation": "magnetocrystalline anisotropy", "settings": {"functional": "r2SCAN", "self-consistent": false}}, "method": {"name": "magnetocrystalline anisotropy, for the crystal as relaxed in r²SCAN", "program": "dft"}, "caution": "The crystal's structure or ground state is in some doubt; see the notes after the results.", "structure": {"cell": {"a": 7.766, "c": 13.531}, "sites": [["Y", "4c", 0, 0, 0], ["Y", "16l", 0.161, 0.661, 0.1428], ["Pd", "8h", 0.3676, 0.8676, 0], ["Al", "4a", 0, 0, 0.25]], "relaxed_in": "r²SCAN", "starting_structure": "a calculated one from the Alexandria database"}, "ground_state": {"method": "r²SCAN", "program": "dft", "energy_above_hull_meV_per_atom": 21, "magnetic_order": "ferromagnetic"}, "notes_on_the_results": {"notes": ["The anisotropy is not settled, since the spins' response to spin–orbit coupling could not be solved.", "The remaining notes are on the crystal's structure and ground state.", "DFT often gives a metal weak moments that the real one lacks, so this one's may not be real."]}, "run_times": {"this_calculation": ["r²SCAN single point with force-theorem magnetic anisotropy, stopped by an error (16 atoms, 5×5×5 k-mesh, spin-polarised): 56 s on 16 vCPUs (AMD EPYC)."]}}